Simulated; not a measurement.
{"formula": "Y3IrAl3Sn2", "space_group": "P-62m", "property": "plasma frequency and Fermi velocity", "method": {"name": "r²SCAN", "program": "The DFT code and BoltzTraP2 26.3.1", "known_error": "In our tests on 28 metals, its plasma frequencies missed the measured ones by 13% in the median and were mostly too high, most of all in the magnets Fe and FeSn, at 1.7 and 2.6 times the measured."}, "notes": ["BoltzTraP2 interpolated the bands from 96 irreducible k-points. The sums over the Fermi surface are at 300 K, without spin–orbit coupling. The plasma frequency is Drude's, unscreened. All electrons are taken to have one mean free path λ, which isn't calculated. Correlations that make electrons heavier are left out."], "structure": {"cell": {"a": 7.243, "c": 4.321}, "sites": [["Y", "3f", 0.3962, 0, 0], ["Ir", "1a", 0, 0, 0], ["Al", "3g", 0.7823, 0, 0.5], ["Sn", "2d", "1/3", "2/3", 0.5]], "relaxed_in": "r²SCAN", "starting_structure": "a calculated one from the Open Quantum Materials Database"}, "values": {"plasma_frequency_eV": 2.99, "rms_fermi_velocity_1e5_m_per_s": 5.57, "resistivity_times_mean_free_path_1e-16_ohm_m2": 31.5, "lowest_plasma_frequency_eV": 2.88, "highest_plasma_frequency_eV": 3.18, "resistivity_times_mean_free_path_along_best_axis_1e-16_ohm_m2": 24.8, "resistivity_times_mean_free_path_along_worst_axis_1e-16_ohm_m2": 36.4}, "ground_state": {"method": "r²SCAN", "program": "dft", "energy_above_hull_meV_per_atom": 50, "magnetic_order": "none"}, "notes_on_the_results": {"notes": ["The plasma frequency is 2.88 eV in the ab plane and 3.18 along c, with a root mean square of 2.99. On their own k-mesh, these sums have 0.24 states per eV and atom at the Fermi level.", "The resistivity times λ is 36.4 × 10⁻¹⁶ Ω m² in the ab plane and 24.8 along c, with a harmonic mean of 31.5."]}, "run_times": {"this_property": ["r²SCAN single point with band energies, 2 runs (9 atoms, 324 k-points): 20 s (bands at 48 k-points) and 27 s (bands at 96 k-points) on 4 vCPUs (AMD EPYC).", "r²SCAN single point with band energies (9 atoms, 324 k-points, bands at 320 k-points): 14 s on 16 vCPUs (AMD EPYC).", "BoltzTraP2, band interpolation and Boltzmann transport, 2 runs (9 atoms): 5 s (5 bands, 48 irreducible k-points) and 5 s (6 bands, 96 irreducible k-points) on 4 vCPUs (AMD EPYC).", "Together these used 7.5 vCPU-minutes."]}}